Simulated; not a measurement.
{"formula": "Ga2SnO4", "space_group": "Ama2", "property": "Mössbauer parameters", "of": {"nucleus": "119Sn"}, "method": {"name": "r²SCAN", "program": "dft", "known_error": "In our tests its isomer shifts missed 27 measured ones by 0.12 mm/s on average, and its splittings were typically a quarter off, and too large for tin(II)."}, "notes": ["The parameters are for atoms at rest. Velocities are for the γ ray of 23.87 keV. The splitting has the sign of eQVzz, for the excited level's tabulated quadrupole moment Q of −132 mb (Stone, IAEA, INDC(NDS)-0833, 2021).", "The isomer shift is against CaSnO₃ or SnO₂, from the density at the nucleus by a straight line that is fitted to the measured shifts of 27 sites. How well it ranks similar crystals hasn't been tested.", "Spin–orbit coupling is left out, which can move the gradients at and beside Sn. In our tests it moved some heavy elements' by next to nothing, and Bi's in Bi₂Se₃ by over half.", "The remaining notes are on the crystal's structure and ground state.", "The gap in r²SCAN is typically 20 to 30% too narrow, by our tests."], "values": {"sites": {"Sn": {"isomer_shift_mm_per_s": 3.23, "quadrupole_splitting_mm_per_s": 2.24, "Vzz_1e21_V_per_m2": -26.9, "asymmetry": 0.14, "Vzz_axis": "at 26° to its shortest bond (to O)"}}}, "structure": {"cell": {"a": 8.456, "b": 9.568, "c": 5.162}, "sites": [["Ga", "8c", 0.0514, 0.1704, 0], ["Sn", "4b", 0.25, 0.0469, 0.4752], ["O", "4a", 0, 0, 0.1324], ["O", "4b", 0.25, 0.1855, 0.158], ["O", "8c", 0.07, 0.1895, 0.647]], "relaxed_in": "r²SCAN", "starting_structure": "a calculated one, made by putting other elements into a structure from the Materials Project or the Crystallography Open Database and relaxing it with the learned potential PET-OMat"}, "ground_state": {"method": "r²SCAN", "program": "dft", "energy_above_hull_meV_per_atom": 69, "magnetic_order": "none"}, "notes_on_the_results": {"notes": ["By Löwdin's projections, Sn's valence shell holds 1.63 s and 1.29 p electrons, of which the p orbital along the axis of Vzz holds 0.61 electrons, and the two across it 0.34 each on average. These counts move charge from anions to cations, so they compare only between sites with like neighbours, and to about 0.03 electron. In our tests such counts followed large changes of a gradient, but not always those of about 10%. In a few test crystals an s electron was worth about +3.6 mm/s of shift, and a p electron −0.4."]}, "run_times": {"this_property": ["r²SCAN single point with electric field gradients (14 atoms, 180 k-points): 13 s on 4 vCPUs (AMD EPYC).", "r²SCAN single point (14 atoms, 180 k-points): 18 s on 4 vCPUs (AMD EPYC).", "Together these used 2.1 vCPU-minutes."]}}